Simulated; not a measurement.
{"formula": "BaPtV2O8", "space_group": "C2/m", "property": "Bader charges", "method": {"name": "r²SCAN, with Bader's analysis of the density", "program": "our DFT code", "known_error": "In our tests on over 100 crystals, our DFT code's and VASP's mean charges of an element differed by 0.01 e in the median, and by about 0.3 e at most, in perchlorates, where our DFT code's match a calculation with all the electrons."}, "notes": ["Sites are numbered by element in the order of the structure's list, and are given only where an element's atoms differ by 0.05 e or more.", "A Bader charge is not an oxidation state: in a salt it's usually smaller, and in an alloy it also counts how the atoms share the space.", "Our own script averages the atoms' charges, and gives any maximum of the density on a bond between two like atoms of a non-metal or metalloid to those atoms.", "The values leave out spin–orbit coupling.", "The remaining notes are on the crystal's structure and ground state.", "In our tests on thirteen oxides of pentavalent V, the gap in r²SCAN was from 13% narrower than the measured one to 30% wider, and more often wider."], "values": {"mean_charges_e": {"Ba": 1.71, "Pt": 1.82, "V": 2.24, "O": -1.0}, "charges_of_unlike_sites_e": {"O1": -0.92, "O2": -1.02, "O3": -1.03}, "mean_basin_volumes_Å3": {"Ba": 25.5, "Pt": 12.0, "V": 7.8, "O": 15.8}}, "structure": {"cell": {"a": 8.523, "b": 5.591, "c": 7.656, "beta": 94.34}, "sites": [["Ba", "2a", 0, 0, 0], ["Pt", "2c", 0, 0, 0.5], ["V", "4i", 0.3744, 0, 0.702], ["O", "4i", 0.2293, 0, 0.5388], ["O", "4i", 0.3129, 0, 0.902], ["O", "8j", 0.009, 0.2422, 0.3107]], "relaxed_in": "r²SCAN", "starting_structure": "a calculated one, made by putting other elements into a structure from the Materials Project or the Crystallography Open Database and relaxing it with the learned potential PET-OMat"}, "ground_state": {"method": "r²SCAN", "program": "our DFT code", "energy_above_hull_meV_per_atom": 0, "magnetic_order": "none"}, "run_times": {"this_property": ["Our DFT code, r²SCAN single point with Bader charges (12 atoms, 240 k-points): 21 s on 4 vCPUs (AMD EPYC)."]}}